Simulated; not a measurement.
{"formula": "K3I2Br", "space_group": "P-3m1", "property": "effective masses", "method": {"name": "r²SCAN+rVV10 without spin–orbit coupling or phonons, as the bare bands' conductivity masses, averaged over each edge's carriers at 300 K", "program": "The DFT code and BoltzTraP2 26.3.1", "known_error": "In our tests against HSE06 with spin–orbit coupling, r²SCAN's mean masses were 8% off for the electrons of 12 semiconductors and 13% off for the holes of nine, which were mostly too light."}, "notes": ["A carrier's mass is the harmonic mean over directions.", "The distance to the next band is the least at one k-point, among the states within 0.1 eV of the edge.", "Spin–orbit coupling on its heavy atoms can change the masses markedly.", "Spin–orbit coupling splits a degenerate valence top, and can make the holes' density-of-states mass lighter.", "The remaining notes are on the crystal's structure and ground state.", "The gap of a halide in r²SCAN+rVV10 is typically 25 to 35% too narrow, by our tests.", "With spin–orbit coupling a gap in r²SCAN+rVV10 is usually too narrow, so it needn't be nearer the real one than the gap without."], "structure": {"cell": {"a": 4.842, "c": 11.87}, "sites": [["K", "1a", 0, 0, 0], ["K", "2d", "1/3", "2/3", 0.3495], ["I", "2d", "1/3", "2/3", 0.8252], ["Br", "1b", 0, 0, 0.5]], "relaxed_in": "r²SCAN+rVV10", "starting_structure": "a calculated one from the Materials Project"}, "values": {"electron_mass_mₑ": 0.37, "electron_masses_by_direction_mₑ": {"in the ab plane": 0.38, "along c": 0.36}, "electron_density_of_states_mass_mₑ": 0.36, "effective_density_of_conduction_states_at_300_K_per_cm3": 5.5e+18, "conduction_bottom_at": "Γ", "distance_to_the_next_conduction_band_eV": 1.22, "hole_mass_mₑ": 2.6, "hole_masses_by_direction_mₑ": {"in the ab plane": 1.8, "along c": 30}, "hole_density_of_states_mass_mₑ": 4.2, "effective_density_of_valence_states_at_300_K_per_cm3": 2.1e+20, "valence_top_at": "Γ", "distance_to_the_next_valence_band_eV": 0.0}, "ground_state": {"method": "r²SCAN+rVV10", "program": "dft", "energy_above_hull_meV_per_atom": 5, "magnetic_order": "none"}, "notes_on_the_results": {"notes": ["Two bands meet at the valence top, to within 5 meV."]}, "run_times": {"this_property": ["r²SCAN+rVV10 single point with band energies, 3 runs (6 atoms, 50 k-points): from 6 s (bands at 22 k-points) to 8 s (bands at 90 k-points) on 4 vCPUs (Intel Xeon), summing to 21 s.", "r²SCAN+rVV10 single point with band energies, 3 runs (6 atoms, 50 k-points): from 5 s (bands at 116 k-points) to 8 s (bands at 320 k-points) on 16 vCPUs (AMD EPYC), summing to 20 s.", "BoltzTraP2, band interpolation and Boltzmann transport (6 atoms, 6 bands, 239 irreducible k-points): 9 s on 4 vCPUs (Intel Xeon).", "Together these used 7.3 vCPU-minutes."]}}